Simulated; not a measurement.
{"material": "amorphous SiO₂/largely crystalline HfO₂ with an oxide layer of 75% W and 25% Na", "family": "dipole layers between amorphous silica and largely crystalline hafnia", "design": {"dopant": "W", "codopant": "Na", "share": 25}, "added_cations_1e14_per_cm2": {"Na": 1.81, "W": 5.44}, "method": "Learned potentials made this structure. NEP89 quenched the two films, and PET-MAD relaxed them, and then, with every mass set to 25 u, melted the middle of the stack at 5000 K, held it at 3200 K for 4.5 ps, cooled it to 1400 K in 9 ps and then to 100 K, and relaxed it. r²SCAN at 500 eV (PAW, Γ point, dipole correction) then relaxed it for up to 12 steps, towards 0.12 eV/Å. Atoms tagged 0 stayed where the potentials put them, and those tagged 2 moved as one body. The undoped stacks' and crystalline oxides' values were calculated beforehand in the DFT code, with the same PAW files. A threshold shift is the vacuum step of a blank, which is the same stack with a layer of HfO₂, less this stack's.", "check_against_measurements": "This method missed its check: for six elements, differences between mean shifts were 0.32 V off, where 0.25 was allowed and predicting no change gives 0.44. That supports a large change's direction, and not its size. The other quantities are unchecked. No measured shift was compared for Na. No measured shift was compared for W.", "limits": "There is no silicon channel, gate metal or fixed charge, and the layer was put at the interface by hand. The potentials have no explicit long-range electrostatics. PET-MAD's energies favour large dipoles more than r²SCAN's do, so it probably exaggerates differences between layers. The slab's free faces can set its gap. The melt's height is fixed by an assumed volume for each oxide, which the added thickness mostly repeats.", "note": "This is one small glass. Its step scatters from glass to glass by 0.6 to 1.2 V, depending on the layer, so only the mean of many is a prediction. A state's shares are as the DFT code divides it among the atoms, and another division would give other shares.", "zero_of_the_shifts": "The blank only adds HfO₂ to HfO₂, which should shift nothing, yet its vacuum step lies 0.26 ± 0.05 V from that of the stack with no layer, for an unknown cause. So the zero of these shifts is unsure by about that much, and those from the blank were mostly more negative than the measured ones.", "threshold_shift_of_all_cells_V": {"mean": -0.614, "standard_error": 0.08, "cells": 126, "mean_from_the_stack_with_no_layer": -0.355}, "r2SCAN": {"vacuum_step_hafnia_less_silica_eV": -1.04, "slab_gap_eV": 2.982, "highest_filled_state_shares": {"Si": 0.0, "O": 0.95, "Hf": 0.05, "Na": 0.0, "W": 0.0}, "lowest_empty_state_shares": {"Si": 0.01, "O": 0.38, "Hf": 0.03, "Na": 0.0, "W": 0.58}, "threshold_shift_V": -0.121, "largest_force_left_eV_per_angstrom": 0.094, "dopants": {"Na": {"effective_coordination_number": 5.07, "oxygen_bond_angstrom": 2.476, "share_of_its_oxygens_on_Si": 0.3, "share_of_its_oxygens_on_Hf": 0.3}, "W": {"effective_coordination_number": 4.17, "oxygen_bond_angstrom": 1.825, "share_of_its_oxygens_on_Si": 0.09, "share_of_its_oxygens_on_Hf": 0.39}}, "Si_O_Si_bridges": 47, "oxygens_on_one_Si": 2, "O_O_bonds": 0}, "structure_from_the_learned_potentials": {"cell_angstrom": [10.5, 10.5, 30.0], "elements": "Si Si O O Si O Si O Si Si O O O O O O Si O O Si O O Si O O O O O Si O O O O Si O O Si Si O O Si O Si Si O O Si Si O O O O O O Si O O O O O O O Si O O Si O Si Si O O Si O O O O O O Hf O Hf O O O Hf O O O O O O O Hf O O Hf O O O Hf O Hf Hf Hf Hf O Hf O Hf Hf O Hf O O O O O Hf O O Hf Hf O O Hf Hf O O O O O O O O O Hf Hf O O O Hf O Hf Hf Na W O Na O W O W O O O O O O W O W W O O O O O O O O O", "tags": "010100001110000111011110010011111110011000011100010101100011100111101110222111122111211111221222111121221221211221212112212121111211122211211112111111111111111111111111111", "positions_angstrom": [[4.026, 0.804, 5.976], [7.956, 3.815, 11.838], [7.85, 9.579, 5.13], [7.713, 6.714, 9.687], [6.425, 9.243, 5.888], [7.815, 1.216, 8.344], [9.622, 6.257, 5.806], [5.628, 2.714, 8.624], [4.788, 7.776, 10.598], [2.691, 2.645, 10.516], [1.126, 5.543, 11.503], [0.784, 2.546, 5.286], [5.471, 4.987, 5.337], [0.204, 5.222, 5.105], [9.85, 6.064, 7.424], [5.22, 7.507, 9.053], [6.844, 2.015, 9.449], [1.672, 10.045, 9.443], [6.724, 6.075, 7.398], [6.361, 6.379, 8.885], [10.28, 4.435, 9.549], [3.571, 3.908, 10.056], [0.279, 4.225, 11.087], [9.876, 7.841, 5.459], [8.093, 5.905, 5.296], [2.202, 10.096, 12.039], [2.8, 4.302, 5.225], [1.184, 4.244, 7.298], [7.534, 6.838, 11.297], [4.859, 9.372, 10.75], [1.548, 6.268, 9.026], [2.346, 1.966, 9.105], [6.071, 1.054, 10.476], [4.715, 4.018, 8.915], [5.728, 5.07, 9.572], [3.598, 0.368, 7.51], [8.024, 10.09, 8.254], [1.804, 6.713, 10.587], [5.994, 7.279, 11.588], [4.524, 2.376, 5.82], [1.084, 0.961, 5.589], [5.212, 10.276, 5.504], [9.383, 9.387, 5.7], [8.649, 9.434, 11.284], [9.576, 3.711, 12.062], [3.475, 1.796, 11.618], [1.238, 4.073, 5.686], [2.177, 0.593, 8.299], [4.113, 4.438, 7.477], [5.559, 0.872, 15.818], [6.049, 7.687, 5.49], [3.364, 7.064, 10.861], [2.629, 0.649, 5.108], [8.22, 9.489, 9.716], [5.851, 10.389, 11.561], [6.734, 9.429, 7.49], [9.28, 9.691, 7.305], [1.032, 0.646, 7.176], [7.643, 3.073, 10.421], [1.305, 2.988, 11.264], [0.962, 8.037, 10.902], [10.432, 10.447, 5.007], [4.257, 4.004, 5.92], [7.362, 10.06, 12.067], [7.747, 5.405, 11.951], [1.124, 9.626, 10.928], [10.118, 10.146, 11.362], [0.467, 5.274, 8.318], [3.331, 0.571, 12.676], [8.656, 7.888, 11.782], [3.232, 10.387, 16.699], [6.55, 6.152, 5.803], [5.533, 9.774, 24.181], [7.999, 8.354, 22.838], [2.983, 9.897, 24.294], [3.521, 2.566, 16.96], [6.705, 1.258, 18.637], [0.266, 1.179, 22.27], [2.614, 3.117, 18.771], [0.006, 9.925, 24.337], [9.835, 1.35, 23.984], [6.627, 3.282, 20.159], [0.249, 8.23, 22.292], [9.209, 8.417, 18.58], [9.602, 4.688, 23.851], [0.642, 6.898, 16.044], [3.044, 6.422, 16.851], [9.32, 10.083, 20.434], [4.084, 2.978, 20.112], [0.249, 4.762, 22.221], [3.094, 6.555, 24.222], [8.023, 4.502, 22.667], [5.431, 1.443, 20.211], [0.598, 3.014, 24.131], [8.468, 6.38, 24.312], [6.754, 9.959, 22.611], [1.144, 4.502, 14.798], [6.334, 5.424, 18.173], [5.429, 4.913, 22.21], [2.658, 6.535, 18.934], [5.562, 1.298, 22.375], [5.084, 8.572, 19.965], [4.238, 8.237, 23.732], [1.928, 3.01, 22.605], [7.968, 10.083, 18.873], [2.75, 8.264, 22.318], [1.639, 9.96, 22.688], [1.389, 6.421, 20.598], [4.29, 1.05, 23.985], [0.143, 1.251, 20.122], [4.852, 5.006, 12.737], [9.66, 8.029, 23.889], [0.408, 6.44, 24.193], [5.392, 8.384, 22.04], [2.828, 4.802, 22.377], [1.656, 1.304, 18.694], [5.815, 1.741, 24.993], [5.392, 4.946, 20.113], [8.934, 1.313, 14.401], [8.685, 2.96, 24.693], [6.964, 6.329, 22.794], [10.446, 4.768, 20.126], [8.073, 0.87, 23.263], [8.961, 4.783, 18.583], [4.357, 4.938, 23.886], [7.972, 6.675, 18.748], [0.321, 1.798, 16.197], [6.615, 10.172, 20.613], [0.673, 9.538, 16.962], [3.514, 3.014, 24.055], [1.385, 9.94, 20.508], [9.381, 6.557, 20.312], [4.011, 4.87, 18.41], [5.586, 6.766, 24.169], [2.768, 1.146, 22.464], [1.721, 6.464, 22.624], [8.076, 2.927, 18.776], [8.601, 6.987, 16.744], [6.046, 4.293, 24.673], [9.421, 2.956, 20.333], [2.274, 9.798, 18.381], [9.304, 1.256, 18.529], [10.472, 8.29, 20.188], [6.875, 2.807, 23.753], [0.637, 2.34, 13.885], [9.15, 1.313, 16.112], [9.644, 8.741, 14.728], [9.467, 4.894, 16.175], [1.376, 4.731, 18.624], [3.9, 1.249, 15.755], [4.897, 0.15, 12.852], [9.875, 8.36, 16.368], [4.149, 10.468, 19.706], [1.264, 8.009, 18.715], [7.022, 3.296, 13.087], [3.679, 8.319, 18.544], [6.673, 8.393, 18.772], [6.832, 6.345, 20.622], [2.051, 5.963, 15.203], [4.464, 2.68, 14.28], [5.513, 4.057, 13.981], [4.96, 5.69, 16.743], [3.926, 5.046, 15.202], [8.22, 2.801, 16.676], [6.254, 4.811, 15.55], [2.797, 0.887, 14.177], [4.185, 6.647, 20.279], [8.552, 10.083, 16.745], [1.423, 3.008, 20.574], [2.332, 6.907, 13.809], [5.438, 7.278, 16.454]]}, "structure_after_r2SCAN": {"cell_angstrom": [10.5, 10.5, 30.0], "elements": "Si Si O O Si O Si O Si Si O O O O O O Si O O Si O O Si O O O O O Si O O O O Si O O Si Si O O Si O Si Si O O Si Si O O O O O O Si O O O O O O O Si O O Si O Si Si O O Si O O O O O O Hf O Hf O O O Hf O O O O O O O Hf O O Hf O O O Hf O Hf Hf Hf Hf O Hf O Hf Hf O Hf O O O O O Hf O O Hf Hf O O Hf Hf O O O O O O O O O Hf Hf O O O Hf O Hf Hf Na W O Na O W O W O O O O O O W O W W O O O O O O O O O", "tags": "010100001110000111011110010011111110011000011100010101100011100111101110222111122111211111221222111121221221211221212112212121111211122211211112111111111111111111111111111", "positions_angstrom": [[4.026, 0.804, 5.976], [8.003, 3.839, 11.781], [7.85, 9.579, 5.13], [7.721, 6.727, 9.671], [6.425, 9.243, 5.888], [7.815, 1.216, 8.344], [9.622, 6.257, 5.806], [5.628, 2.714, 8.624], [4.809, 7.825, 10.56], [2.694, 2.62, 10.473], [1.186, 5.547, 11.484], [0.784, 2.546, 5.286], [5.471, 4.987, 5.337], [0.204, 5.222, 5.105], [9.85, 6.064, 7.424], [5.232, 7.52, 9.023], [6.87, 2.045, 9.439], [1.712, 10.052, 9.456], [6.724, 6.075, 7.398], [6.364, 6.387, 8.88], [10.302, 4.434, 9.551], [3.583, 3.887, 10.054], [0.327, 4.238, 11.078], [9.876, 7.841, 5.459], [8.093, 5.905, 5.296], [2.223, 9.986, 12.047], [2.8, 4.302, 5.225], [1.184, 4.244, 7.298], [7.548, 6.863, 11.278], [4.922, 9.424, 10.683], [1.571, 6.259, 9.001], [2.294, 2.0, 9.053], [6.134, 1.126, 10.528], [4.723, 4.021, 8.912], [5.725, 5.082, 9.566], [3.598, 0.368, 7.51], [8.024, 10.09, 8.254], [1.829, 6.723, 10.553], [6.012, 7.328, 11.554], [4.524, 2.376, 5.82], [1.084, 0.961, 5.589], [5.212, 10.276, 5.504], [9.383, 9.387, 5.7], [8.673, 9.445, 11.281], [9.616, 3.756, 12.047], [3.459, 1.667, 11.495], [1.238, 4.073, 5.686], [2.177, 0.593, 8.299], [4.113, 4.438, 7.477], [5.808, 1.047, 15.562], [6.049, 7.687, 5.49], [3.374, 7.134, 10.813], [2.629, 0.649, 5.108], [8.217, 9.496, 9.719], [5.898, 10.412, 11.55], [6.734, 9.429, 7.49], [9.28, 9.691, 7.305], [1.032, 0.646, 7.176], [7.709, 3.127, 10.345], [1.341, 2.991, 11.272], [0.931, 8.017, 10.842], [10.432, 10.447, 5.007], [4.257, 4.004, 5.92], [7.397, 10.071, 12.076], [7.762, 5.426, 11.923], [1.135, 9.598, 10.917], [10.142, 10.154, 11.337], [0.467, 5.274, 8.318], [3.345, 0.502, 12.618], [8.676, 7.899, 11.776], [3.581, 10.409, 16.521], [6.55, 6.152, 5.803], [5.892, 9.828, 23.986], [8.357, 8.409, 22.644], [3.342, 9.951, 24.1], [3.767, 2.628, 16.75], [7.046, 1.304, 18.443], [0.621, 1.242, 22.076], [2.943, 3.181, 18.596], [0.365, 9.979, 24.143], [10.193, 1.405, 23.79], [6.962, 3.337, 19.945], [0.607, 8.277, 22.101], [9.546, 8.473, 18.406], [9.96, 4.742, 23.657], [0.939, 6.975, 15.916], [3.367, 6.482, 16.666], [9.668, 10.143, 20.256], [4.426, 3.023, 19.921], [0.601, 4.819, 22.029], [3.453, 6.609, 24.027], [8.382, 4.557, 22.473], [5.78, 1.497, 20.017], [0.957, 3.068, 23.936], [8.826, 6.434, 24.118], [7.113, 10.013, 22.417], [1.379, 4.576, 14.655], [6.649, 5.524, 17.967], [5.79, 4.956, 22.014], [2.995, 6.598, 18.752], [5.921, 1.352, 22.181], [5.428, 8.632, 19.776], [4.596, 8.291, 23.538], [2.286, 3.064, 22.411], [8.31, 10.135, 18.697], [3.109, 8.318, 22.124], [1.998, 10.014, 22.493], [1.735, 6.47, 20.406], [4.648, 1.105, 23.79], [0.481, 1.31, 19.923], [4.953, 5.006, 12.508], [10.019, 8.084, 23.695], [0.766, 6.494, 23.999], [5.751, 8.439, 21.846], [3.187, 4.856, 22.183], [1.992, 1.361, 18.505], [6.174, 1.795, 24.798], [5.733, 5.0, 19.923], [9.099, 1.363, 14.204], [9.044, 3.014, 24.499], [7.322, 6.383, 22.6], [10.783, 4.829, 19.936], [8.432, 0.924, 23.069], [9.292, 4.847, 18.39], [4.716, 4.992, 23.692], [8.31, 6.737, 18.565], [0.553, 1.792, 15.942], [6.96, 10.226, 20.417], [0.981, 9.599, 16.794], [3.873, 3.069, 23.861], [1.732, 9.998, 20.318], [9.725, 6.618, 20.134], [4.342, 4.918, 18.226], [5.945, 6.821, 23.974], [3.126, 1.2, 22.269], [2.08, 6.518, 22.429], [8.417, 2.982, 18.586], [8.897, 7.083, 16.55], [6.405, 4.347, 24.478], [9.768, 3.013, 20.136], [2.618, 9.855, 18.202], [9.634, 1.303, 18.329], [10.816, 8.346, 20.004], [7.234, 2.862, 23.559], [0.864, 2.408, 13.731], [9.376, 1.355, 15.904], [9.994, 8.833, 14.534], [9.701, 4.977, 15.937], [1.707, 4.789, 18.432], [4.125, 1.313, 15.553], [4.917, 0.114, 12.831], [10.179, 8.446, 16.18], [4.493, 10.528, 19.516], [1.607, 8.066, 18.533], [7.076, 3.276, 13.001], [4.02, 8.372, 18.366], [7.006, 8.448, 18.583], [7.181, 6.391, 20.424], [2.306, 6.027, 15.041], [4.465, 2.72, 14.019], [5.545, 4.093, 13.808], [5.27, 5.76, 16.549], [4.151, 5.107, 15.009], [8.51, 2.873, 16.497], [6.447, 4.814, 15.352], [2.852, 0.9, 14.106], [4.53, 6.698, 20.087], [8.832, 10.115, 16.558], [1.764, 3.071, 20.381], [2.548, 6.962, 13.638], [5.762, 7.334, 16.212]]}, "run_times": ["melt and quench of 2 cells with the learned potential PET-MAD, 64 runs (171 atoms): 2,325 to 6,696 s each on 4 vCPUs (AMD EPYC, Intel Xeon).", "r²SCAN relaxation, 127 runs (171 atoms): 141 to 1,203 s each on 16 vCPUs (AMD EPYC, Intel Xeon).", "HSE06 single point, 4 runs (171 atoms): 728 to 1,085 s each on 16 vCPUs (AMD EPYC, Intel Xeon)."]}